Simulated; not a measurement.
{"formula": "LiIn2GaI4", "space_group": "P2/m", "property": "Bader charges", "method": {"name": "r²SCAN+rVV10, with Bader's analysis of the density", "program": "our DFT code", "known_error": "In our tests on over 100 crystals, our DFT code's and VASP's mean charges of an element differed by 0.01 e in the median, and by about 0.3 e at most, in perchlorates, where our DFT code's match a calculation with all the electrons."}, "notes": ["Sites are numbered by element in the order of the structure's list, and are given only where an element's atoms differ by 0.05 e or more.", "A Bader charge is not an oxidation state: in a salt it's usually smaller, and in an alloy it also counts how the atoms share the space.", "Our own script averages the atoms' charges, and gives any maximum of the density on a bond between two like atoms of a non-metal or metalloid to those atoms.", "The values leave out spin–orbit coupling."], "caution": "The crystal's structure or ground state is in some doubt; see the notes after the results.", "structure": {"cell": {"a": 7.95, "b": 4.548, "c": 8.277, "beta": 108.28}, "sites": [["Li", "1a", 0, 0, 0], ["In", "1f", 0, 0.5, 0.5], ["In", "1g", 0.5, 0, 0.5], ["Ga", "1e", 0.5, 0.5, 0], ["I", "2m", 0.2463, 0, 0.7765], ["I", "2n", 0.2272, 0.5, 0.2162]], "relaxed_in": "r²SCAN+rVV10", "starting_structure": "a calculated one from the Alexandria database"}, "values": {"mean_charges_e": {"Li": 0.92, "In": 0.62, "Ga": 0.54, "I": -0.68}, "charges_of_unlike_sites_e": {"I1": -0.64, "I2": -0.71}, "mean_basin_volumes_Å3": {"Li": 4.6, "In": 31.7, "Ga": 23.5, "I": 48.2}}, "ground_state": {"method": "r²SCAN+rVV10", "program": "our DFT code", "energy_above_hull_meV_per_atom": 87, "magnetic_order": "none"}, "notes_on_the_results": {"notes": ["The remaining notes are on the crystal's structure and ground state.", "At its size, the gap in r²SCAN+rVV10 is typically 20 to 40% too narrow, by our tests, and can be under half the real one."]}, "run_times": {"this_property": ["Our DFT code, r²SCAN+rVV10 single point with Bader charges (8 atoms, 140 k-points): 17 s on 4 vCPUs (AMD EPYC)."]}}